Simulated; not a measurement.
{"formula": "YbPdGa2", "space_group": "Cmcm", "property": "Raman spectrum", "method": {"name": "harmonic modes at Γ, from force constants by perturbation theory in r²SCAN", "program": "The DFT code, with our own scripts for the modes and their symmetries", "known_error": "In our tests on 8 metals, half of 23 measured Raman lines were met within 2.1%, but three were 13 to 15% off."}, "notes": ["The lines' areas aren't calculated.", "The k-points can move a metal's low modes far: in our tests a denser mesh raised one by half in one metal, and made a large imaginary one real in another.", "The values leave out spin–orbit coupling.", "The remaining notes are on the crystal's structure and ground state.", "r²SCAN binds trivalent Yb too weakly, by about 0.6 eV for each Yb atom beyond its usual error, and divalent YbCl₂ by 0.4, in our tests against measurement. It also puts Yb's filled 4f levels too high, which narrows the gap of a compound of divalent Yb or closes it."], "caution": "Some of these results are doubtful; see the notes after them.", "values": {"lines_allowed_by_symmetry": 12, "strongest_line_cm-1": null, "strongest_line_percent_of_area": null, "strongest_line_efficiency_1e-9_per_cm_per_sr": null, "total_efficiency_1e-9_per_cm_per_sr": null, "lines": [{"frequency_cm-1": 68, "symmetry": "Ag", "kinetic_energy_and_motion": "Yb 75%, Pd 17%"}, {"frequency_cm-1": 76, "symmetry": "B3g", "kinetic_energy_and_motion": "Yb 72%, Ga 22%"}, {"frequency_cm-1": 78, "symmetry": "B1g", "kinetic_energy_and_motion": "Yb 65%, Ga 25%"}, {"frequency_cm-1": 96, "symmetry": "B1g", "kinetic_energy_and_motion": "Pd 55%, Yb 29%, Ga 16%"}, {"frequency_cm-1": 101, "symmetry": "B3g", "kinetic_energy_and_motion": "Pd 55%, Ga 26%, Yb 19%"}, {"frequency_cm-1": 126, "symmetry": "Ag", "kinetic_energy_and_motion": "Pd 65%, Ga 30%"}, {"frequency_cm-1": 140, "symmetry": "B2g", "kinetic_energy_and_motion": "Ga 100%"}, {"frequency_cm-1": 144, "symmetry": "B3g", "kinetic_energy_and_motion": "Ga 72%, Pd 19%"}, {"frequency_cm-1": 162, "symmetry": "B3g", "kinetic_energy_and_motion": "Ga 79%, Pd 21%"}, {"frequency_cm-1": 166, "symmetry": "Ag", "kinetic_energy_and_motion": "Ga 64%, Yb 20%, Pd 15%"}, {"frequency_cm-1": 184, "symmetry": "B1g", "kinetic_energy_and_motion": "Ga 59%, Pd 35%"}, {"frequency_cm-1": 212, "symmetry": "Ag", "kinetic_energy_and_motion": "Ga 97%"}], "optical_modes_by_where_symmetry_allows_them": {"Raman": "4Ag + 3B1g + B2g + 4B3g", "infrared": "3B1u + 3B2u + 2B3u", "neither Raman nor infrared": "Au"}}, "structure": {"cell": {"a": 4.387, "b": 9.977, "c": 6.702}, "sites": [["Yb", "4c", 0, 0.0849, 0.25], ["Pd", "4c", 0, 0.7962, 0.25], ["Ga", "8f", 0, 0.3695, 0.0562]], "relaxed_in": "r²SCAN", "starting_structure": "a calculated one from the Materials Project"}, "ground_state": {"method": "r²SCAN", "program": "dft", "energy_above_hull_meV_per_atom": 0, "magnetic_order": "none"}, "notes_on_the_results": {"notes": ["In r²SCAN the crystal has no gap, so any laser would be in resonance.", "A separate calculation of its harmonic spectrum, by frozen waves, found no imaginary mode at its own wavevectors.", "The remaining notes are on the crystal's structure and ground state.", "Spin–orbit coupling takes the ground state's density of states at the Fermi level from 0.91 to 1.90 per eV per atom. So large a change may come from a sharp peak, and is then unreliable."]}, "run_times": {"this_property": ["r²SCAN DFPT Γ-point phonons with their ground state (8 atoms, 600 k-points): 20 min on 16 vCPUs (Intel Xeon)."]}}